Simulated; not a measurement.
{"material": "amorphous SiO₂/largely crystalline HfO₂ with an oxide layer of 75% Dy and 25% Tl", "family": "dipole layers between amorphous silica and largely crystalline hafnia", "design": {"dopant": "Tl", "codopant": "Dy", "share": 75}, "added_cations_1e14_per_cm2": {"Dy": 5.44, "Tl": 1.81}, "method": "Learned potentials made this structure. NEP89 quenched the two films, and PET-MAD relaxed them, and then, with every mass set to 25 u, melted the middle of the stack at 5000 K, held it at 3200 K for 4.5 ps, cooled it to 1400 K in 9 ps and then to 100 K, and relaxed it. r²SCAN in our DFT code at 500 eV (PAW, Γ point, dipole correction) then relaxed it for up to 12 steps, towards 0.12 eV/Å. Atoms tagged 0 stayed where the potentials put them, and those tagged 2 moved as one body. The undoped stacks' and crystalline oxides' values were calculated beforehand in our DFT code, with the same PAW files. A threshold shift is the vacuum step of a blank, which is the same stack with a layer of HfO₂, less this stack's. The learned potential is poor for open 4f shells, so it melted Y in place of Dy, and only the DFT relaxation tells the two apart. There Dy is trivalent, with its 4f electrons held in the core, so their levels are left out of the gap.", "check_against_measurements": "This method missed its check: for six elements, differences between mean shifts were 0.32 V off, where 0.25 was allowed and predicting no change gives 0.44. That supports a large change's direction, and not its size. The other quantities are unchecked. Measured with Dy alone, in other stacks: about −0.25 V from a 1 nm cap, of which an unknown share reached the interface (Van Elshocht et al., Journal of Vacuum Science and Technology B 27, 209, 2009). No measured shift was compared for Tl.", "limits": "There is no silicon channel, gate metal or fixed charge, and the layer was put at the interface by hand. The potentials have no explicit long-range electrostatics. PET-MAD's energies favour large dipoles more than r²SCAN's do, so it probably exaggerates differences between layers. The slab's free faces can set its gap. The melt's height is fixed by an assumed volume for each oxide, which the added thickness mostly repeats.", "note": "This is one small glass. Its step scatters from glass to glass by 0.6 to 1.2 V, depending on the layer, so only the mean of many is a prediction. A state's shares are as our DFT code divides it among the atoms, and another division would give other shares.", "caution": "Some of these results are doubtful; see the notes after them.", "zero_of_the_shifts": "The blank only adds HfO₂ to HfO₂, which should shift nothing, yet its vacuum step lies 0.26 ± 0.05 V from that of the stack with no layer, for an unknown cause. So the zero of these shifts is unsure by about that much, and those from the blank were mostly more negative than the measured ones.", "threshold_shift_of_all_cells_V": {"mean": -0.504, "standard_error": 0.078, "cells": 124, "mean_from_the_stack_with_no_layer": -0.222}, "r2SCAN": {"vacuum_step_hafnia_less_silica_eV": -0.019, "slab_gap_eV": 3.414, "highest_filled_state_shares": {"Si": 0.0, "O": 0.94, "Hf": 0.03, "Dy": 0.02, "Tl": 0.0}, "lowest_empty_state_shares": {"Si": 0.11, "O": 0.47, "Hf": 0.0, "Dy": 0.0, "Tl": 0.41}, "threshold_shift_V": -1.229, "largest_force_left_eV_per_angstrom": 0.164, "dopants": {"Dy": {"effective_coordination_number": 5.59, "oxygen_bond_angstrom": 2.268, "share_of_its_oxygens_on_Si": 0.29, "share_of_its_oxygens_on_Hf": 0.79}, "Tl": {"effective_coordination_number": 3.35, "oxygen_bond_angstrom": 2.671, "share_of_its_oxygens_on_Si": 1.0, "share_of_its_oxygens_on_Hf": 0.14}}, "Si_O_Si_bridges": 44, "oxygens_on_one_Si": 8, "O_O_bonds": 0}, "structure_from_the_learned_potentials": {"cell_angstrom": [10.5, 10.5, 29.0], "elements": "Si O O O O O O Si O Si O O Si O Si Si O O O O O O O Si O Si Si Si O Si O O Si O Si O O O Si Si O O O O O O Si Si O O O O O O Si Si O O O O O Si Si O O O O Si O Si O Si Hf O O Hf O O Hf Hf Hf O O Hf O O Hf O O O O O O Hf Hf O O Hf O O O O O O O O Hf O O Hf O O Hf Hf O O Hf O O O O O O Hf O Hf O O O Hf O O O Hf Hf Hf Hf O O O O O Hf Hf Dy O Dy O O Dy O O O Tl Dy Tl O O Dy O O Dy", "tags": "111010101010111010011001010101100011111010010110000111001101001101000001211112221112221121212212111211121112221221221211222121111212212121212222111111111111111111", "positions_angstrom": [[7.628, 4.23, 12.161], [3.105, 8.9, 11.972], [2.893, 1.471, 17.198], [4.388, 4.452, 6.177], [1.941, 6.71, 11.226], [7.135, 4.186, 6.11], [2.812, 1.96, 12.247], [8.097, 5.47, 6.486], [7.652, 2.566, 12.191], [2.338, 1.19, 5.921], [6.628, 1.456, 9.866], [5.652, 2.505, 7.554], [5.646, 7.515, 9.731], [7.056, 6.721, 9.888], [9.32, 6.193, 13.613], [0.326, 8.301, 8.546], [9.296, 6.958, 12.164], [5.387, 7.601, 8.155], [7.51, 8.94, 7.088], [5.922, 9.005, 10.288], [3.822, 6.62, 13.029], [2.685, 3.723, 7.889], [7.8, 0.941, 7.679], [3.642, 2.866, 11.173], [9.202, 10.196, 5.533], [6.452, 1.759, 11.462], [0.176, 9.542, 5.864], [3.41, 6.058, 11.511], [9.549, 5.746, 5.785], [3.042, 2.188, 13.89], [0.214, 6.176, 14.406], [5.148, 8.707, 5.893], [6.307, 1.23, 8.326], [0.181, 9.492, 7.478], [1.826, 8.342, 11.118], [6.318, 4.891, 12.739], [9.606, 8.141, 9.641], [4.454, 6.714, 10.45], [7.335, 5.269, 9.251], [5.132, 10.328, 6.149], [8.907, 4.676, 13.094], [1.743, 5.409, 5.949], [5.978, 4.854, 8.391], [4.41, 0.623, 19.421], [0.517, 6.892, 7.756], [3.478, 2.155, 9.717], [4.125, 8.309, 13.204], [0.481, 6.482, 6.182], [0.49, 7.967, 5.396], [2.345, 2.781, 5.464], [3.814, 0.568, 5.604], [5.721, 8.394, 12.766], [1.649, 8.642, 9.497], [3.312, 4.46, 11.258], [2.765, 4.144, 6.319], [6.256, 7.944, 6.824], [7.839, 4.385, 10.495], [6.262, 0.349, 12.191], [8.501, 5.274, 8.061], [5.177, 2.713, 11.592], [6.557, 0.323, 5.486], [7.849, 10.387, 6.417], [6.55, 9.328, 11.755], [0.415, 8.928, 11.74], [1.267, 0.123, 5.292], [0.893, 2.472, 9.455], [5.297, 0.058, 7.775], [2.272, 2.344, 8.635], [1.971, 1.234, 7.505], [5.749, 4.013, 7.0], [7.004, 6.656, 6.206], [9.464, 8.29, 11.284], [9.902, 2.138, 23.273], [8.254, 2.245, 18.616], [3.738, 4.931, 16.252], [8.543, 5.629, 19.423], [7.511, 7.282, 20.1], [3.504, 3.887, 23.7], [2.062, 7.386, 22.178], [4.653, 5.635, 23.266], [1.338, 5.602, 19.415], [8.177, 9.204, 11.658], [1.95, 9.122, 18.189], [9.901, 5.637, 23.282], [5.902, 5.636, 21.681], [5.944, 0.385, 23.647], [9.956, 2.185, 19.798], [3.32, 5.825, 18.724], [8.753, 7.388, 23.708], [0.241, 3.393, 15.881], [8.756, 0.394, 23.708], [8.385, 6.897, 14.774], [8.754, 3.886, 23.703], [4.651, 9.133, 23.272], [6.285, 8.5, 19.08], [0.652, 9.131, 21.696], [1.876, 1.334, 14.632], [3.393, 9.174, 19.499], [4.721, 7.586, 20.012], [0.696, 3.889, 23.646], [6.18, 1.172, 17.23], [7.048, 4.259, 19.991], [9.94, 4.256, 19.779], [3.18, 9.134, 21.884], [4.586, 8.869, 17.786], [2.146, 7.148, 16.052], [0.883, 1.634, 16.361], [8.432, 2.139, 21.884], [0.696, 0.387, 23.646], [7.318, 7.388, 22.174], [9.704, 0.174, 19.661], [3.504, 7.385, 23.698], [9.903, 9.137, 23.283], [0.373, 8.992, 19.418], [8.431, 9.14, 21.897], [3.176, 5.636, 21.883], [3.856, 6.797, 16.896], [0.659, 2.136, 21.69], [4.639, 3.282, 19.184], [6.959, 10.424, 19.623], [0.65, 5.64, 21.694], [3.183, 2.134, 21.889], [5.945, 3.892, 23.646], [5.062, 5.387, 19.66], [3.505, 0.384, 23.702], [6.104, 1.801, 19.097], [9.996, 9.046, 17.561], [8.655, 5.553, 17.427], [2.034, 0.31, 20.118], [7.319, 0.389, 22.18], [7.327, 8.389, 17.341], [8.43, 5.639, 21.893], [5.944, 7.382, 23.642], [2.882, 2.03, 19.142], [7.316, 3.889, 22.174], [7.105, 6.502, 16.299], [4.651, 2.136, 23.279], [1.973, 7.583, 20.141], [5.905, 2.142, 21.696], [5.35, 6.757, 15.473], [0.695, 7.388, 23.656], [5.905, 9.132, 21.689], [2.066, 3.885, 22.174], [2.068, 0.385, 22.175], [8.389, 10.46, 17.714], [2.917, 3.804, 13.972], [5.086, 4.564, 14.536], [4.489, 1.856, 14.536], [2.105, 3.782, 20.09], [10.494, 7.185, 16.616], [10.147, 7.014, 19.326], [3.95, 9.131, 14.556], [0.911, 5.427, 17.541], [0.152, 1.676, 11.727], [4.404, 0.24, 16.088], [9.841, 2.786, 7.692], [6.932, 4.456, 15.765], [9.44, 1.179, 16.27], [1.744, 4.946, 15.408], [5.962, 6.212, 18.123], [0.809, 2.123, 18.405], [8.584, 3.338, 16.57]]}, "structure_after_r2SCAN": {"cell_angstrom": [10.5, 10.5, 29.0], "elements": "Si O O O O O O Si O Si O O Si O Si Si O O O O O O O Si O Si Si Si O Si O O Si O Si O O O Si Si O O O O O O Si Si O O O O O O Si Si O O O O O Si Si O O O O Si O Si O Si Hf O O Hf O O Hf Hf Hf O O Hf O O Hf O O O O O O Hf Hf O O Hf O O O O O O O O Hf O O Hf O O Hf Hf O O Hf O O O O O O Hf O Hf O O O Hf O O O Hf Hf Hf Hf O O O O O Hf Hf Dy O Dy O O Dy O O O Tl Dy Tl O O Dy O O Dy", "tags": "111010101010111010011001010101100011111010010110000111001101001101000001211112221112221121212212111211121112221221221211222121111212212121212222111111111111111111", "positions_angstrom": [[7.584, 4.029, 11.929], [2.998, 8.623, 12.05], [2.699, 1.207, 16.611], [4.388, 4.452, 6.177], [1.854, 6.516, 11.043], [7.135, 4.186, 6.11], [2.6, 1.57, 11.903], [8.097, 5.47, 6.486], [7.52, 2.392, 12.114], [2.338, 1.19, 5.921], [6.507, 1.349, 9.887], [5.652, 2.505, 7.554], [5.588, 7.359, 9.718], [7.017, 6.602, 9.934], [9.356, 5.847, 13.292], [0.326, 8.301, 8.546], [9.257, 6.608, 11.846], [5.387, 7.601, 8.155], [7.51, 8.94, 7.088], [5.785, 8.819, 10.365], [3.736, 6.274, 12.846], [2.685, 3.723, 7.889], [7.8, 0.941, 7.679], [3.528, 2.621, 11.092], [9.202, 10.196, 5.533], [6.309, 1.55, 11.486], [0.176, 9.542, 5.864], [3.3, 5.825, 11.313], [9.549, 5.746, 5.785], [2.877, 1.491, 13.566], [0.288, 5.739, 13.948], [5.148, 8.707, 5.893], [6.307, 1.23, 8.326], [0.181, 9.492, 7.478], [1.735, 8.152, 11.13], [6.288, 4.839, 12.28], [9.544, 8.153, 9.567], [4.36, 6.492, 10.285], [7.347, 5.196, 9.232], [5.132, 10.328, 6.149], [8.861, 4.35, 12.871], [1.743, 5.409, 5.949], [5.978, 4.854, 8.391], [4.264, 0.226, 18.722], [0.517, 6.892, 7.756], [3.576, 2.07, 9.569], [4.006, 7.925, 13.219], [0.481, 6.482, 6.182], [0.49, 7.967, 5.396], [2.345, 2.781, 5.464], [3.814, 0.568, 5.604], [5.577, 8.226, 12.84], [1.608, 8.616, 9.542], [3.201, 4.219, 11.18], [2.765, 4.144, 6.319], [6.256, 7.944, 6.824], [7.917, 4.138, 10.293], [6.264, 0.141, 12.205], [8.501, 5.274, 8.061], [5.002, 2.451, 11.739], [6.557, 0.323, 5.486], [7.849, 10.387, 6.417], [6.451, 9.102, 11.815], [0.309, 8.667, 11.769], [1.267, 0.123, 5.292], [0.962, 2.475, 9.532], [5.297, 0.058, 7.775], [2.272, 2.344, 8.635], [1.971, 1.234, 7.505], [5.749, 4.013, 7.0], [7.004, 6.656, 6.206], [9.372, 8.078, 11.208], [9.764, 1.673, 22.705], [8.148, 1.816, 18.081], [3.691, 4.771, 15.716], [8.419, 5.13, 18.902], [7.418, 6.804, 19.566], [3.366, 3.421, 23.131], [1.924, 6.92, 21.61], [4.514, 5.17, 22.698], [1.234, 5.175, 18.853], [8.069, 8.896, 11.716], [2.005, 8.683, 17.61], [9.762, 5.172, 22.713], [5.764, 5.171, 21.113], [5.806, -0.08, 23.079], [9.794, 1.74, 19.288], [3.162, 5.489, 18.141], [8.614, 6.923, 23.14], [0.042, 2.909, 15.341], [8.618, -0.071, 23.139], [8.49, 6.56, 14.494], [8.615, 3.42, 23.135], [4.513, 8.667, 22.703], [6.22, 8.122, 18.693], [0.514, 8.665, 21.128], [1.503, 0.784, 14.078], [3.313, 8.723, 19.023], [4.63, 7.112, 19.534], [0.557, 3.423, 23.078], [6.129, 0.821, 16.768], [6.917, 3.711, 19.432], [9.807, 3.793, 19.305], [3.042, 8.669, 21.316], [4.607, 8.415, 17.381], [1.871, 6.681, 15.667], [0.618, 1.148, 15.846], [8.293, 1.673, 21.316], [0.558, -0.078, 23.078], [7.179, 6.922, 21.606], [9.576, -0.291, 19.134], [3.366, 6.92, 23.13], [9.765, 8.671, 22.715], [0.318, 8.609, 18.811], [8.292, 8.674, 21.329], [3.038, 5.17, 21.314], [3.693, 6.67, 16.265], [0.52, 1.671, 21.122], [4.474, 2.871, 18.622], [6.838, 10.092, 19.218], [0.512, 5.175, 21.126], [3.045, 1.669, 21.321], [5.807, 3.427, 23.078], [4.855, 5.004, 19.073], [3.366, -0.082, 23.134], [6.025, 1.497, 18.645], [10.012, 8.748, 16.965], [8.521, 5.008, 16.929], [1.906, -0.174, 19.549], [7.18, -0.077, 21.611], [7.296, 7.973, 16.969], [8.291, 5.173, 21.325], [5.806, 6.917, 23.074], [2.726, 1.619, 18.569], [7.177, 3.423, 21.606], [6.998, 6.089, 15.879], [4.513, 1.67, 22.71], [1.842, 7.175, 19.579], [5.767, 1.677, 21.128], [5.358, 6.452, 14.94], [0.556, 6.922, 23.088], [5.767, 8.666, 21.121], [1.928, 3.42, 21.605], [1.929, -0.081, 21.607], [8.26, 10.053, 17.226], [2.989, 3.085, 13.862], [4.961, 4.368, 14.016], [4.175, 0.723, 14.053], [1.977, 3.349, 19.519], [10.282, 6.718, 16.183], [10.038, 6.597, 18.647], [3.694, 8.393, 14.711], [0.726, 4.84, 17.046], [-0.022, 1.362, 11.771], [4.285, -0.196, 16.0], [9.843, 2.83, 7.867], [6.787, 4.099, 15.175], [9.179, 0.749, 15.696], [1.66, 4.45, 15.078], [5.878, 5.743, 17.601], [0.627, 1.634, 17.886], [8.387, 2.878, 16.006]]}, "notes_on_the_results": {"known_limit": "Where our DFT code holds a lanthanide's 4f shell in the core, it uses pslibrary's PAW files with an added f projector. That projector was set by agreement with VASP, so a repeat in VASP isn't wholly independent. "}, "run_times": ["melt and quench of 2 cells with the learned potential PET-MAD, 64 runs (162 atoms): 2,609 to 7,715 s each on 4 vCPUs (AMD EPYC, Intel Xeon).", "r²SCAN relaxation in our DFT code, 124 runs (162 atoms): 99 to 851 s each on 16 vCPUs (AMD EPYC, Intel Xeon).", "HSE06 single point in our DFT code, 4 runs (162 atoms): 441 to 795 s each on 16 vCPUs (AMD EPYC, Intel Xeon)."]}